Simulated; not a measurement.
{"formula": "HfRhSn", "space_group": "F-43m", "property": "optical response and colour of a metal", "method": {"name": "r²SCAN", "program": "dft", "known_error": "In our tests on 21 metals, its reflectance near 633 nm missed the measured one by 4 percentage points in the median, but by 19 to 28 in copper, TiN and AuAl₂, and in an earlier test by 38 in VN."}, "notes": ["The spectrum is that of independent particles, without local fields or spin–orbit coupling. The free electrons' damping isn't calculated, but taken as 0.1 eV. The transitions between bands are smeared by 0.1 eV, and their lifetimes, which would smooth peaks and dips, are left out.", "A reflectance is a flat surface's at normal incidence, and the colour is that of its mirror reflection in daylight. They and ε are means over polarisations. The film is free-standing and has that mean ε, and the sunlight is AM1.5G. The sphere is far smaller than the wavelength, and a value for a range is a mean over photon energy. The dip is the lowest clear local minimum from 390 to 750 nm, and its place is only rough.", "The lowest plasmon is taken as the first energy at which ε₁ rises through zero with an ε₂ under 2, or under 5 if that zero is sharp. The strongest peak of energy loss can lie far higher."], "structure": {"cell": {"a": 6.302}, "sites": [["Hf", "4a", 0, 0, 0], ["Rh", "4c", 0.25, 0.25, 0.25], ["Sn", "4b", 0.5, 0.5, 0.5]], "relaxed_in": "r²SCAN", "starting_structure": "a calculated one from the Open Quantum Materials Database"}, "values": {"unscreened_plasma_energy_of_free_electrons_eV": 3.86, "lowest_plasmon_eV": 1.18, "interband_onset_eV": null, "width_of_clear_window_above_plasmon_eV": 0.0, "reflectance_percent": {"450 nm": 48, "550 nm": 48, "633 nm": 36, "650 nm": 35}, "permittivity_at_633_nm": {"ε1": 16, "ε2": 1.1}, "dip_in_reflectance": {"wavelength_nm": 460, "reflectance_percent": 46}, "interband_ε2": {"0.5 eV": 29, "0.75 eV": 8.0, "1 eV": 2.9, "1.25 eV": 1.9, "1.5 eV": 1.6, "2 eV": 1.0, "3 eV": 25, "5 eV": 13}, "colour_CIELAB": {"L*": 74, "a*": -9, "b*": -4, "C*": 9}, "sunlight_absorbed_by_an_opaque_piece_percent": 56, "daylight_through_a_10_nm_film_percent": 29, "absorption_of_a_small_sphere_in_water_um2_per_um3": {"400 to 700 nm": 5.5, "700 to 1350 nm": 9.6}, "mean_interband_ε2_from_800_to_2500_nm": 6.3}, "ground_state": {"method": "r²SCAN", "program": "dft", "energy_above_hull_meV_per_atom": 24, "magnetic_order": "none"}, "notes_on_the_results": {"notes": ["With the transitions between bands, the lowest plasmon lies at 1.18 eV, where the mean ε₁ rises through zero and ε₂, with the free electrons' part, is 3.0. With such a loss a zero counts only if its width is under a fifth of its energy, and this one's width is 0.20 eV, which depends on the assumed damping.", "Up to 8 eV, the mean ε₂ of the transitions between bands has local peaks of 26 at 3.0 eV, 15 at 4.4 eV and 19 at 5.3 eV. It is already over 1 at 0.3 eV, the lowest energy that is looked at, so no onset is given. But it falls under 1 higher up. Counting only energies below 5 eV, it stays there longest from 1.79 eV, and that stretch ends at 2.00 eV. It is over 1 at the plasmon, so no clear window, in which it would stay under 1, opens there.", "Between 0.5 and 5 eV, a small sphere of it in water absorbs with its most prominent peak at 1.09 eV, where its cross-section for each volume is 32 μm² per μm³ and ε is −3.1 + 3.6i. The sphere's plasmon needs ε₁ near −3.5 and a small ε₂.", "The remaining notes are on the crystal's structure and ground state.", "The crystal lies 24 meV per atom above another structure of this formula, one from the Materials Project in space group P-62c."]}, "run_times": {"this_property": ["r²SCAN single point with independent-particle optics (3 atoms, 1,024 k-points, 58 bands, k·p interpolation between the k-points): 22 s on 4 vCPUs (AMD EPYC)."]}}